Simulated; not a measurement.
{"formula": "DyAl", "space_group": "Pbcm", "property": "Bader charges", "method": {"name": "r²SCAN, with Bader's analysis of the density", "program": "our DFT code", "known_error": "In our tests on ten compounds of lanthanides with 4f in the core, our DFT code's charge on the lanthanide was 0.03 to 0.08 e higher than VASP's, and no other element's differed by more."}, "notes": ["Sites are numbered by element in the order of the structure's list, and are given only where an element's atoms differ by 0.05 e or more.", "A Bader charge is not an oxidation state: in a salt it's usually smaller, and in an alloy it also counts how the atoms share the space.", "Our own script averages the atoms' charges, and gives any maximum of the density on a bond between two like atoms of a non-metal or metalloid to those atoms.", "Electrons between the atoms, as in an electride, count as an atom's unless the density has a maximum there.", "The remaining notes are on the crystal's structure and ground state.", "Dy is calculated as trivalent, with its 4f electrons held in the core, so their moment and levels are left out. Its PAW file is pslibrary's, regenerated with an added f projector that was set by agreement with VASP."], "caution": "The crystal's structure or ground state is in some doubt; see the notes after the results.", "structure": {"cell": {"a": 5.812, "b": 11.384, "c": 5.596}, "sites": [["Dy", "4d", 0.0967, 0.1669, 0.25], ["Dy", "4d", 0.336, 0.4851, 0.25], ["Al", "4c", 0.5666, 0.25, 0], ["Al", "4d", 0.1638, 0.9008, 0.25]], "relaxed_in": "r²SCAN", "starting_structure": "a calculated one from the Materials Project"}, "values": {"mean_charges_e": {"Dy": 1.18, "Al": -1.18}, "charges_of_unlike_sites_e": {"Al1": -0.92, "Al2": -1.43}, "mean_basin_volumes_Å3": {"Dy": 19.9, "Al": 26.4}}, "ground_state": {"method": "r²SCAN", "program": "our DFT code", "energy_above_hull_meV_per_atom": 0, "magnetic_order_without_4f_moments": "none"}, "notes_on_the_results": {"notes": ["The remaining notes are on the crystal's structure and ground state.", "Learned potentials relaxed some other structures of this formula and put them higher, and DFT didn't calculate them, so one may still be lower."]}, "run_times": {"this_property": ["Our DFT code, r²SCAN single point with Bader charges (16 atoms, 252 k-points): 17 s on 16 vCPUs (AMD EPYC)."]}}